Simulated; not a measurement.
{"formula": "La4O4Te3", "space_group": "Amm2", "property": "phonon spectrum", "method": {"name": "harmonic phonons by finite displacements in r²SCAN", "program": "Our DFT code for the forces and phonopy 4.13 for the interpolation, with our own scripts for the force constants and sums", "known_error": "In our tests of r²SCAN, 11 of 136 crystals with a measured structure had an imaginary mode, and in 7 crystals whose lowest mode was at 20i to 73i cm⁻¹, VASP's lay within 9 cm⁻¹ of it."}, "notes": ["The LO–TO splitting is from Born charges and ε∞ found by perturbation theory in our DFT code with r²SCAN.", "The optical frequencies at Γ are without the shift of the longitudinal modes.", "The zone's boundary is listed only where a wave doubles the cell.", "The dispersion's lines are in the reciprocal axes of the conventional cell, and run from Γ up to the wave that doubles the primitive cell. A point with * is interpolated, which is least sure for the lowest branches, and can make a real mode imaginary. At ζ = 0 the longitudinal modes have their shift for that direction. On a superlattice under 10 Å across, a low mode with * can be off by half or more, as one was in our test of HfVGe. Here the interpolation may well make the lowest modes too soft.", "A negative frequency is an imaginary one.", "Wavevectors q are in the reciprocal axes of the conventional cell.", "The values leave out spin–orbit coupling.", "The remaining notes are on the crystal's structure and ground state.", "The gap in r²SCAN is typically 20 to 30% too narrow, by our tests."], "caution": "Some of these results are doubtful; see the notes after them.", "values": {"has_imaginary_modes": true, "most_imaginary_frequency_cm-1": -11, "most_imaginary_at": "q = (0, 0, 2/5)", "highest_frequency_cm-1": 493, "optical_frequencies_at_gamma_cm-1": [23, 53, 78, 80, 82, 84, 97, 98, 102, 110, 112, 118, 123, 126, 158, 159, 163, 175, 229, 275, 294, 302, 303, 318, 321, 344, 376, 378, 390, 411], "highest_longitudinal_frequency_at_gamma_cm-1": 478, "frequencies_at_zone_boundary_cm-1": {"q = (0, 1/2, 1/2)": [4, 70, 81, 82, 87, 89, 92, 96, 97, 101, 106, 110, 111, 118, 126, 132, 155, 176, 189, 196, 199, 244, 254, 268, 271, 287, 299, 300, 309, 416, 429, 455, 493], "q = (0, 0, 1)": [12, 44, 46, 59, 64, 64, 65, 83, 85, 89, 100, 108, 108, 112, 119, 124, 128, 153, 158, 164, 182, 231, 277, 294, 309, 314, 319, 321, 344, 379, 383, 402, 478], "q = (1/2, 0, 0)": [29, 39, 40, 41, 67, 73, 81, 82, 89, 93, 96, 97, 109, 118, 121, 123, 132, 147, 160, 167, 178, 280, 290, 294, 300, 318, 328, 336, 362, 370, 376, 395, 397], "q = (1/2, 0, 1)": [50, 57, 58, 58, 62, 64, 72, 73, 81, 87, 90, 94, 119, 120, 122, 126, 135, 145, 157, 163, 178, 282, 288, 299, 301, 326, 328, 336, 337, 341, 378, 412, 420], "q = (1/2, 1/2, 1/2)": [59, 69, 81, 81, 85, 88, 88, 94, 96, 108, 112, 114, 115, 117, 123, 126, 169, 178, 188, 189, 195, 254, 260, 265, 278, 280, 290, 294, 299, 431, 438, 445, 490]}, "dispersion_cm-1": {"(ζ, 0, 0)": {"ζ = 0": [0, 0, 0, 40, 53, 78, 81, 82, 84, 97, 99, 102, 110, 112, 119, 126, 133, 159, 160, 163, 175, 274, 275, 294, 302, 316, 318, 321, 344, 376, 378, 391, 411], "ζ = 1/24*": [-2, 4, 8, 41, 53, 76, 82, 82, 84, 97, 99, 102, 109, 113, 119, 126, 133, 159, 161, 164, 174, 274, 275, 294, 302, 317, 317, 322, 344, 376, 378, 391, 411], "ζ = 1/4*": [14, 23, 42, 50, 52, 64, 82, 85, 88, 94, 98, 103, 105, 118, 123, 125, 128, 153, 162, 167, 174, 277, 287, 295, 306, 307, 328, 331, 338, 377, 381, 388, 408], "ζ = 1/2": [29, 39, 40, 41, 67, 73, 81, 82, 89, 93, 96, 97, 109, 118, 121, 123, 132, 147, 160, 167, 178, 280, 290, 294, 300, 318, 328, 336, 362, 370, 376, 395, 397]}, "(0, ζ, 0)": {"ζ = 0": [0, 0, 0, 23, 53, 78, 80, 82, 96, 97, 98, 102, 112, 112, 118, 123, 126, 158, 159, 163, 175, 229, 294, 302, 303, 314, 318, 344, 373, 376, 390, 411, 434], "ζ = 1/2*": [3, 75, 77, 81, 84, 90, 90, 94, 99, 103, 104, 109, 113, 118, 126, 132, 155, 178, 187, 196, 199, 244, 254, 268, 271, 287, 299, 300, 307, 419, 427, 455, 493], "ζ = 1": [12, 44, 46, 59, 64, 64, 65, 83, 85, 89, 100, 108, 108, 112, 119, 124, 128, 153, 158, 164, 182, 231, 277, 294, 309, 314, 319, 321, 344, 379, 383, 402, 478]}, "(0, 0, ζ)": {"ζ = 0": [0, 0, 0, 23, 53, 78, 80, 82, 84, 97, 98, 110, 112, 118, 123, 126, 130, 158, 160, 164, 175, 229, 275, 294, 303, 303, 318, 321, 344, 378, 390, 411, 478], "ζ = 1/3*": [-9, 19, 30, 31, 54, 74, 76, 81, 82, 98, 100, 109, 112, 119, 123, 125, 127, 158, 158, 163, 177, 229, 275, 294, 304, 306, 319, 321, 344, 379, 388, 408, 478], "ζ = 1/2*": [-7, 29, 36, 45, 54, 71, 72, 78, 82, 98, 102, 109, 112, 119, 119, 123, 127, 156, 158, 163, 179, 230, 275, 294, 306, 309, 319, 321, 344, 379, 386, 406, 478], "ζ = 1": [12, 44, 46, 59, 64, 64, 65, 83, 85, 89, 100, 108, 108, 112, 119, 124, 128, 153, 158, 164, 182, 231, 277, 294, 309, 314, 319, 321, 344, 379, 383, 402, 478]}}, "density_of_states": {"bin_width_cm-1": 25, "percent_of_modes": [1, 4, 9, 16, 15, 5, 9, 5, 0, 1, 5, 8, 6, 3, 1, 2, 4, 3, 1, 1], "percent_imaginary": "<0.1"}, "mean_frequency_cm-1": null, "zero_point_energy_meV_per_atom": null, "vibrational_entropy_J_per_K_mol_atoms": null, "isochoric_heat_capacity_J_per_K_mol_atoms": null}, "structure": {"cell": {"a": 8.969, "b": 4.198, "c": 13.745}, "sites": [["La", "2a", 0, 0, 0], ["La", "2b", 0.5, 0, 0.0188], ["La", "4c", 0.2382, 0, 0.6682], ["O", "2a", 0, 0, 0.5766], ["O", "2b", 0.5, 0, 0.607], ["O", "4c", 0.2442, 0, 0.083], ["Te", "2a", 0, 0, 0.2975], ["Te", "4c", 0.3407, 0, 0.3543]], "relaxed_in": "r²SCAN", "starting_structure": "a calculated one from the Alexandria database"}, "ground_state": {"method": "r²SCAN", "program": "our DFT code", "energy_above_hull_meV_per_atom": 53, "magnetic_order": "none"}, "notes_on_the_results": {"notes": ["The force constants are from frozen waves at 6 distinct wavevectors, on a superlattice that is at least 8 Å across. One more wave was calculated, where the interpolation was imaginary.", "There are imaginary modes at 1 of the 7 wavevectors that were calculated. The lowest calculated mode is 11i cm⁻¹ at q = (0, 0, 2/5). It has 51% of its kinetic energy on La and 43% on Te, and moves the atoms mostly along a. So the crystal would probably distort at 0 K, unless zero-point motion prevents it. Heat can make such a structure stable, which harmonic phonons can't show.", "The sums over the modes don't count as values, since they need every mode to be real. With every imaginary mode taken as a real one of the same size, the sums over the zone give a mean frequency of 191 cm⁻¹, a zero-point energy of 35.6 meV per atom, and at 298 K an entropy of 33.7 and a heat capacity of 22.8 J/(K·mol of atoms). The lowest gap in the spectrum runs from 199 to 229 cm⁻¹."]}, "run_times": {"this_property": ["Our DFT code, r²SCAN single point, 24 runs (11 atoms): from 26 s to 46 s (both of those: 96 k-points) on 4 vCPUs (AMD EPYC), summing to 14 min.", "Our DFT code, r²SCAN single point, 82 runs: from 15 s (22 atoms, 48 k-points) to 3.5 min (55 atoms, 60 k-points) on 16 vCPUs, summing to 57 min.", "Our DFT code, r²SCAN DFPT permittivity and Born charges with their ground state (11 atoms, 96 k-points, 768-point k-mesh for the density and further k-points of its own for the field's response): 4.1 min on 16 vCPUs (AMD EPYC).", "phonopy, phonon spectrum and thermal properties from given force constants (11 atoms): 3 s on 4 vCPUs (AMD EPYC).", "phonopy, phonon density of states from given force constants (11 atoms): 2 s on 4 vCPUs (AMD EPYC).", "phonopy, phonon dispersion from given force constants (11 atoms): 1 s on 4 vCPUs (AMD EPYC).", "Together these used 17 vCPU-hours."]}}